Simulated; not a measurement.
{"formula": "CrPd14Ga", "space_group": "P4/mmm", "property": "relaxed structure and formation energy", "method": {"name": "r²SCAN", "program": "dft", "known_error": "On magnetic metals in our tests, it missed measured formation enthalpies by 0.08 eV per atom and volumes by 2% on average. Its competing phases and elements may have used any of our builds. Put on one zero, their energies agreed within 0.13 meV per atom in nine of ten, but about one magnetic run in fifty ended in another state."}, "notes": ["A learned potential took the relaxation's first steps, and DFT finished it. No distortion of lower symmetry was looked for, except any that an order of spins or orbitals brings, so the crystal may be unstable against one.", "The hull is built from a list of measured and predicted phases of these elements, in the same method. Most of those were relaxed by a learned potential and then loosely by DFT, which in a few left the potential's cell as it was.", "In our tests the cohesive energies of 22 transition metals missed by 0.4 eV per atom on average, and a compound carries its elements' errors in proportion.", "The states at the Fermi level are averaged over about 0.1 eV.", "A label such as Pd1 counts that element's sites, in the structure's order.", "Our list of phases has no other structure of this formula, so none was compared.", "r²SCAN puts the magnetic metals Cr, Fe and Co too low in energy beside many of their compounds, so one that has been made can seem unstable, most of all where that element is among its competing phases. In our tests, the formation energies of CoSb, Co₂P, Zr₂Co, HfCo₂, FeGe, FeSi and Cr₃Si lay about 0.1 to 0.2 eV per atom above measured ones, but those of Pt's alloys with Cr or Fe (CrPt₃, FePt, FePt₃ and Fe₃Pt) lay about as far below.", "r²SCAN can give a metal moments that are too large, or that the real one lacks, and can choose the wrong order."], "values": {"formation_energy_eV_per_atom": -0.16, "energy_above_hull_meV_per_atom": 16, "cohesive_energy_eV_per_atom": 4.14, "band_gap_eV": 0.0, "states_at_fermi_level_per_eV_per_atom": 1.27, "unenhanced_sommerfeld_coefficient_mJ_per_K2_per_mol_of_atoms": 2.98, "density_g_per_cm3": 11.31, "volume_Å3_per_atom": 14.79, "magnetic_order": "ferromagnetic", "kind_of_order_is_decided_in_this_method": true, "net_moment_μB_per_formula_unit": 2.91, "dimensions_of_bonding": 3, "is_polar": false, "nearest_neighbours_Å": {"Cr–Pd": 2.72, "Pd–Ga": 2.72, "Pd–Pd": 2.72}, "neighbours": {"Cr": "12 Pd (8 at 2.72 and 4 at 2.76 Å) [cuboctahedron]", "Pd1, Pd2 and Pd3": "12 Pd at 2.76 to 2.79 Å [cuboctahedron]", "Pd4": "8 Pd at 2.72 Å, 2 Cr at 2.76 Å and 2 Ga at 2.76 Å [cuboctahedron]", "Pd5": "1 Ga at 2.72 Å, 10 Pd at 2.72 to 2.79 Å and 1 Cr at 2.72 Å [cuboctahedron]", "Ga": "12 Pd (8 at 2.72 and 4 at 2.76 Å) [cuboctahedron]"}, "shortest_distances_of_other_pairs_Å": {"Cr–Ga": 3.91}, "lowest_mixture_of_other_formulas": [{"formula": "CrPd8", "space_group": "I4/mmm", "share_of_atoms": 0.562, "formation_energy_eV_per_atom": -0.078, "structure_is_from": "OQMD"}, {"formula": "Pd5Ga", "space_group": "Pnma", "share_of_atoms": 0.375, "formation_energy_eV_per_atom": -0.351, "structure_is_by_analogy": true}, {"formula": "Pd", "share_of_atoms": 0.062}], "energy_above_that_mixture_meV_per_atom": 16}, "structure": {"cell": {"a": 5.525, "c": 7.752}, "sites": [["Cr", "1a", 0, 0, 0], ["Pd", "1b", 0, 0, 0.5], ["Pd", "1d", 0.5, 0.5, 0.5], ["Pd", "2e", 0, 0.5, 0.5], ["Pd", "2f", 0, 0.5, 0], ["Pd", "8r", 0.2504, 0.2504, 0.2439], ["Ga", "1c", 0.5, 0.5, 0]], "relaxed_in": "r²SCAN", "before_relaxation": {"source": "a calculated one from the Alexandria database", "space_group": "P4/mmm", "cell": {"a": 5.59, "c": 7.773}, "sites": [["Cr", "1a", 0, 0, 0], ["Pd", "1b", 0, 0, 0.5], ["Pd", "1d", 0.5, 0.5, 0.5], ["Pd", "2e", 0, 0.5, 0.5], ["Pd", "2f", 0, 0.5, 0], ["Pd", "8r", 0.2497, 0.2497, 0.2433], ["Ga", "1c", 0.5, 0.5, 0]]}}, "notes_on_the_results": {"notes": ["The formation energy is relative to antiferromagnetic bcc Cr, fcc Pd (ferromagnetic in r²SCAN, unlike the real metal; the moments lower that metal by about 10 meV per Pd atom) and α-Ga."]}, "run_times": {"relaxation_and_ground_state": ["The learned potential PET-OMat, first guess at the structure, which DFT may not use (16 atoms): 11 s on 4 vCPUs (Intel Xeon).", "r²SCAN single point, 4 runs (16 atoms, spin-polarised): from 32 s (200 k-points, light settings) to 38 s (36 k-points) on 4 vCPUs (Intel Xeon), summing to 2.4 min.", "r²SCAN single point, 11 runs (spin-polarised): from 8 s (32 atoms, 75 k-points, light settings) to 23 min (64 atoms, 384 k-points) on 16 vCPUs, summing to 31 min.", "r²SCAN relaxation, 3 runs (spin-polarised): from 31 s (16 atoms, 150 k-points, 5 steps) to 20 min (64 atoms, 384 k-points, 4 steps) on 16 vCPUs, summing to 22 min.", "r²SCAN single point with band energies (16 atoms, 1,536 k-points, bands at 100 k-points, spin-polarised): 3.4 min on 16 vCPUs (Intel Xeon).", "Together these used 15 vCPU-hours."]}}